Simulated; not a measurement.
{"formula": "ZrNiPdGa", "space_group": "F-43m", "property": "relaxed structure and formation energy", "method": {"name": "r²SCAN", "program": "dft", "known_error": "On alloys and other crystals with few anions or none in our tests, it missed measured formation enthalpies by 0.05 eV per atom and volumes by 1.5% on average. Its competing phases and elements may have used any of our builds. Put on one zero, their energies agreed within 0.13 meV per atom in nine of ten, but about one magnetic run in fifty ended in another state."}, "notes": ["A learned potential took the relaxation's first steps, and DFT finished it. No distortion of lower symmetry was looked for, except any that an order of spins or orbitals brings, so the crystal may be unstable against one.", "The hull is built from a list of measured and predicted phases of these elements, in the same method. Most of those were relaxed by a learned potential and then loosely by DFT, which in a few left the potential's cell as it was.", "In our tests the cohesive energies of 22 transition metals missed by 0.4 eV per atom on average, and a compound carries its elements' errors in proportion.", "The states at the Fermi level are averaged over about 0.1 eV.", "Our list of phases has no other structure of this formula, so none was compared."], "values": {"formation_energy_eV_per_atom": -0.605, "energy_above_hull_meV_per_atom": 100, "cohesive_energy_eV_per_atom": 4.93, "band_gap_eV": 0.0, "states_at_fermi_level_per_eV_per_atom": 0.72, "unenhanced_sommerfeld_coefficient_mJ_per_K2_per_mol_of_atoms": 1.71, "density_g_per_cm3": 8.85, "volume_Å3_per_atom": 15.29, "magnetic_order": "none", "dimensions_of_bonding": 3, "is_polar": false, "nearest_neighbours_Å": {"Ni–Ga": 2.71, "Zr–Ni": 2.71, "Zr–Pd": 2.71}, "neighbours": {"Zr": "4 Ni at 2.71 Å, 4 Pd at 2.71 Å and 6 Ga at 3.13 Å", "Ni": "4 Ga at 2.71 Å, 4 Zr at 2.71 Å and 6 Pd at 3.13 Å", "Pd": "4 Zr at 2.71 Å, 4 Ga at 2.71 Å and 6 Ni at 3.13 Å", "Ga": "4 Ni at 2.71 Å, 4 Pd at 2.71 Å and 6 Zr at 3.13 Å"}, "lowest_mixture_of_other_formulas": [{"formula": "ZrNiGa", "space_group": "P-62m", "share_of_atoms": 0.375, "formation_energy_eV_per_atom": -0.691, "structure_is_from": "the Materials Project"}, {"formula": "ZrPd3", "space_group": "P6_3/mmc", "share_of_atoms": 0.25, "formation_energy_eV_per_atom": -0.847, "structure_is_from": "the Materials Project"}, {"formula": "Ni2ZrGa", "space_group": "P6_3/mmc", "share_of_atoms": 0.25, "formation_energy_eV_per_atom": -0.606, "structure_is_from": "OQMD"}, {"formula": "PdGa", "space_group": "P2_13", "share_of_atoms": 0.125, "formation_energy_eV_per_atom": -0.656, "structure_is_from": "the Materials Project"}], "energy_above_that_mixture_meV_per_atom": 100}, "structure": {"cell": {"a": 6.255}, "sites": [["Zr", "4a", 0, 0, 0], ["Ni", "4c", 0.25, 0.25, 0.25], ["Pd", "4d", 0.75, 0.75, 0.75], ["Ga", "4b", 0.5, 0.5, 0.5]], "relaxed_in": "r²SCAN", "before_relaxation": {"source": "a calculated one from the Open Quantum Materials Database", "space_group": "F-43m", "cell": {"a": 6.311}, "sites": [["Zr", "4a", 0, 0, 0], ["Ni", "4c", 0.25, 0.25, 0.25], ["Pd", "4d", 0.75, 0.75, 0.75], ["Ga", "4b", 0.5, 0.5, 0.5]]}}, "notes_on_the_results": {"notes": ["The formation energy is relative to ω-Zr (lower in r²SCAN than its usual form), ferromagnetic fcc Ni, fcc Pd (ferromagnetic in r²SCAN, unlike the real metal; the moments lower that metal by about 10 meV per Pd atom) and α-Ga.", "The Ni₂ZrGa in the mixture lies 66 meV per atom below a measured form, which is in space group Fm-3m (COD 1522464).", "No lower state came from starting with parallel or opposed spins."]}, "run_times": {"relaxation_and_ground_state": ["The learned potential PET-OMat, first guess at the structure, which DFT may not use (4 atoms): 10 s on 4 vCPUs (AMD EPYC).", "r²SCAN single point, 12 runs: from 4 s (4 atoms, 8×8×8 k-mesh, spin-polarised, light settings) to 26 s (8 atoms, 256 k-points, spin-polarised, light settings) on 4 vCPUs, summing to 1.9 min.", "r²SCAN relaxation, 2 runs (4 atoms): 11 s (9×9×9 k-mesh, 5 steps) and 13 s (15×15×15 k-mesh, 2 steps) on 4 vCPUs.", "r²SCAN single point with band energies (4 atoms, 9×9×9 k-mesh, bands at 132 k-points): 13 s on 4 vCPUs (AMD EPYC).", "Together these used 11 vCPU-minutes."]}}